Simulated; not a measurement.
{"formula": "TiMn2", "space_group": "P6_3/mmc", "property": "relaxed structure and ground state", "method": {"name": "revPBE+D3", "program": "dft", "in_general": "The crystal is relaxed with density functional theory in a plane-wave PAW code, using revPBE+D3, with spin. That is revPBE, a GGA functional, with the D3(BJ) correction for dispersion forces. DFT starts from a learned potential's guess (PET-MAD or PET-OMat) where that lies near the starting structure, and from the starting structure too where the guess goes far. A few collinear magnetic orders are tried wherever a moment survives, and the relaxation keeps the starting symmetry unless such an order lowers it. All this is at 0 K, for perfectly ordered crystals, without zero-point energy, spin–orbit coupling or a Hubbard U."}, "structure": {"cell": {"a": 4.672, "c": 7.715}, "sites": [["Ti", "4f", "1/3", "2/3", 0.0629], ["Mn", "2a", 0, 0, 0], ["Mn", "6h", 0.8278, 0.6556, 0.25]], "relaxed_in": "revPBE+D3", "starting_structure": "a measured one from the Crystallography Open Database", "before_relaxation": {"space_group": "P6_3/mmc", "cell": {"a": 4.833, "c": 7.938}, "sites": [["Ti", "4f", "1/3", "2/3", 0.064], ["Mn", "2a", 0, 0, 0], ["Mn", "6h", 0.8279, 0.6558, 0.25]]}}, "values": {"volume_Å3_per_atom": 12.15, "density_g_per_cm3": 7.18, "formation_energy_eV_per_atom": -0.311, "band_gap_eV": 0.0, "magnetic_order": "none"}, "measured": ["Measured at an unlisted temperature: a = 4.833 Å and c = 7.938 Å (Portugaliae physica 17, 173, 1986; COD 1523418). The relaxed volume is 9.2% smaller. In the measured cell, the relaxed fractional coordinates put every atom within 0.01 Å of its measured place."], "notes_on_the_results": {"notes": ["Relaxed TiMn₂: space group P6_3/mmc, 12 atoms in the primitive cell, 12.15 Å³ per atom, 7.18 g/cm³", "Neighbours: Ti has 12 Mn (6 at 2.74 and 6 at 2.75 Å) and 4 Ti (3 at 2.87 and 1 at 2.89 Å). Mn1 has 6 Mn at 2.38 Å and 6 Ti at 2.74 Å [icosahedron]. Mn2 has 6 Mn (2 at 2.26, 2 at 2.38 and 2 at 2.41 Å) and 6 Ti (2 at 2.74 and 4 at 2.75 Å) [icosahedron].", "Formation energy: −0.311 eV per atom, from ω-Ti (space group P6/mmm; revPBE+D3 puts this form 19 meV per atom lower than hcp Ti) and antiferromagnetic γ-Mn (space group I4/mmm, not its usual form).", "Magnetism: no moments. No lower state came from starting with parallel or opposed spins. The first, coarse run had moments, which died in the relaxation.", "Band gap (revPBE+D3): none, so it is a metal. The density of states at the Fermi level, averaged over about 0.1 eV, is 1.35 per eV per atom."]}, "run_times": {"this_calculation": ["The learned potential PET-OMat, first guess at the structure, which DFT may not use (12 atoms): 8 s on 4 vCPUs (Intel Xeon).", "revPBE+D3 single point, 17 runs: from 10 s (12 atoms, 75 k-points, spin-polarised) to 2.1 min (12 atoms, 245 k-points, spin-polarised, light settings) on 4 vCPUs (Intel Xeon), summing to 9.6 min.", "revPBE+D3 single point, 7 runs (spin-polarised, light settings): from 18 s (12 atoms, 320 k-points) to 2.4 min (24 atoms, 160 k-points) on 16 vCPUs, summing to 9.4 min.", "revPBE+D3 relaxation, 6 runs (12 atoms, 320 k-points, spin-polarised): from 10 s to 41 s (both of those: 7 steps) on 16 vCPUs, summing to 1.9 min.", "revPBE+D3 single point (12 atoms, 245 k-points, spin-polarised, light settings): 3.6 min on 4 vCPUs (Intel Xeon).", "revPBE+D3 single point (24 atoms, 160 k-points, spin-polarised, light settings): 87 s on 16 vCPUs (Intel Xeon).", "revPBE+D3 single point with band energies (12 atoms, 405 k-points, bands at 138 k-points): 22 s on 4 vCPUs (Intel Xeon).", "s-dftd3, D3 dispersion energies at several volumes (12 atoms): 1 s on 4 vCPUs (Intel Xeon).", "Together these used 4.3 vCPU-hours."]}}